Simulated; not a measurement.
{"formula": "YAsS4", "space_group": "P-1", "property": "refractive index and optical absorption", "method": {"name": "r²SCAN+rVV10 by independent particles, moved to HSE06's gap, without excitons, local fields, phonons or spin–orbit coupling", "program": "dft", "known_error": "In our tests on 54 crystals with direct gaps over 1.2 eV, it missed the refractive index measured below the gap by 3% on average, while Abbe numbers were about a quarter too high, and absorption near the edge was often only half the measured."}, "notes": ["Local fields would lower the index and the absorption most for light polarised perpendicular to its layers. In our tests on four layered semiconductors, that index less the one within the layers was 0.2 to 0.6 too high, so a large birefringence may be half the real one, and a small one many times too small or of the wrong sign.", "The onsets share the error of HSE06's gap. In our tests on 150 semiconductors to which it gave 1 to 4 eV, HSE06 missed the measured gap by 0.3 eV on average, and was up to about 1 eV too narrow in ionic ones.", "The remaining notes are on the crystal's structure and ground state.", "The gap in r²SCAN+rVV10 is typically 20 to 30% too narrow, by our tests."], "values": {"refractive_index_at_long_wavelengths": 2.38, "electronic_permittivity": 5.64, "refractive_index_at_589_nm": 2.52, "refractive_index_at_589_nm_by_polarisation": {"at 31° from c": 2.4, "at 25° from b": 2.51, "nearly perpendicular to the bc plane": 2.63}, "birefringence_at_long_wavelengths": 0.199, "birefringence_at_589_nm": 0.231, "abbe_number": null, "onset_of_direct_absorption_at_1_per_μm_eV": 2.74, "onset_above_band_gap_eV": 0.36, "onset_of_direct_absorption_at_10_per_μm_eV": 3.45, "direct_absorption_at_589_nm_per_μm": 0, "efficiency_of_an_ideal_solar_cell_0.5_μm_thick_by_direct_absorption_percent": 9.1}, "structure": {"cell": {"a": 6.577, "b": 6.656, "c": 6.823, "alpha": 85.2, "beta": 87.94, "gamma": 81.31}, "sites": [["Y", "2i", 0.2066, 0.2015, 0.0695], ["As", "2i", 0.3087, 0.7633, 0.7933], ["S", "2i", 0.079, 0.0348, 0.7386], ["S", "2i", 0.115, 0.5279, 0.7682], ["S", "2i", 0.3991, 0.7744, 0.0984], ["S", "2i", 0.4215, 0.2607, 0.3897]], "relaxed_in": "r²SCAN+rVV10", "starting_structure": "a calculated one from the Alexandria database"}, "ground_state": {"method": "r²SCAN+rVV10", "program": "dft", "energy_above_hull_meV_per_atom": 67, "magnetic_order": "none"}, "notes_on_the_results": {"notes": ["Every transition is moved up by 0.68 eV, which makes the least direct gap 2.44 eV, as in HSE06. The band gap in HSE06 is 2.38 eV, and without phonons nothing is absorbed between the two.", "The transition across r²SCAN+rVV10's least direct gap, at Γ, is forbidden or nearly so: its Kane energy 2|p|²/m is under 0.01 eV. The first transition at that point whose mean Kane energy is 1 eV or more lies 1.12 eV higher.", "Some polarisation reaches 1 per μm at 2.49 eV, and at 3.01 eV all of them do, a spread of 0.51 eV. The first polarisation lies at 54° from b and the last at 34° from c, 85° apart. In between, the strongest absorption falls back to 2.0 per μm, at 2.72 eV.", "Up to 9 eV, the mean ε₂, smoothed by 0.1 eV, has a peak of 11 at 7.3 eV.", "The mean index rises by 0.1439 from 656 to 486 nm, for an Abbe number of 10.5, which doesn't count, since the crystal absorbs at or near those wavelengths.", "Sunlight (AM1.5G) offers 7.7 mA/cm² above the band gap of 2.38 eV, of which a film 500 nm thick on a mirror, with no reflection at its front, absorbs 4.8 by direct transitions. With only the radiative loss of a perfect absorber with that gap, a film's efficiency would be 9.1%."]}, "run_times": {"this_property": ["HSE06 single point with band energies (12 atoms, 36 k-points, bands at 7 k-points): 16 s on 16 vCPUs (AMD EPYC).", "r²SCAN+rVV10 single point with independent-particle optics (12 atoms, 60 k-points, 115 bands, k·p interpolation between the k-points): 22 s on 16 vCPUs (AMD EPYC).", "r²SCAN+rVV10 single point with independent-particle optics (12 atoms, 60 k-points, 1 k-point for the optics, 32 empty bands): 12 s on 16 vCPUs (AMD EPYC).", "Together these used 13 vCPU-minutes."]}}